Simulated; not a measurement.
{"formula": "BaGaAs", "space_group": "P3m1", "property": "refractive index and optical absorption", "method": {"name": "r²SCAN+rVV10 by independent particles, moved to HSE06's gap, without excitons, local fields, phonons or spin–orbit coupling", "program": "dft", "known_error": "In our tests on 54 crystals with direct gaps over 1.2 eV, it missed the refractive index measured below the gap by 3% on average, while Abbe numbers were about a quarter too high, and absorption near the edge was often only half the measured."}, "notes": ["Coordinates of k are in the reciprocal axes of the conventional cell."], "caution": "Some of these results are doubtful; see the notes after them.", "structure": {"cell": {"a": 4.326, "c": 5.211}, "sites": [["Ba", "1a", 0, 0, 0], ["Ga", "1b", "1/3", "2/3", 0.4008], ["As", "1c", "2/3", "1/3", 0.5809]], "relaxed_in": "r²SCAN+rVV10", "starting_structure": "a calculated one from the Alexandria database"}, "values": {"refractive_index_at_long_wavelengths": 4.19, "electronic_permittivity": 17.5, "refractive_index_at_589_nm": 3.7, "refractive_index_at_589_nm_by_polarisation": {"across c": 3.77, "along c": 3.54}, "birefringence_at_long_wavelengths": 0.583, "birefringence_at_589_nm": 0.229, "abbe_number": null, "onset_of_direct_absorption_at_1_per_μm_eV": 0.96, "onset_above_band_gap_eV": 0.49, "onset_of_direct_absorption_at_10_per_μm_eV": 1.01, "direct_absorption_at_589_nm_per_μm": 32, "efficiency_of_an_ideal_solar_cell_0.5_μm_thick_by_direct_absorption_percent": 9.5}, "ground_state": {"method": "r²SCAN+rVV10", "program": "dft", "energy_above_hull_meV_per_atom": 121, "magnetic_order": "none"}, "notes_on_the_results": {"notes": ["Every transition is moved up by 0.14 eV, which makes the least direct gap 0.96 eV, as in HSE06. The band gap in HSE06 is 0.47 eV, and without phonons nothing is absorbed between the two.", "The transition across r²SCAN+rVV10's least direct gap, at a point near k = (0.13, 0, 0.32), is allowed: its Kane energy 2|p|²/m is 2.00 eV, as a mean over polarisations (2.2 across c and 1.6 along c).", "Up to 8 eV, the mean ε₂, smoothed by 0.1 eV, has peaks of 18 at 1.3 eV and 17 at 3.3 eV.", "Light of 589 nm lies above the direct gap, so the index there is the real part of a complex one, which we haven't tested and which can change fast with the wavelength. The mean index rises by 0.0278 from 656 to 486 nm, for an Abbe number of 97.2, which doesn't count, since the crystal absorbs at or near those wavelengths.", "Sunlight (AM1.5G) offers 66.8 mA/cm² above the band gap of 0.47 eV, of which a film 500 nm thick on a mirror, with no reflection at its front, absorbs 50.5 by direct transitions. With only the radiative loss of a perfect absorber with that gap, a film's efficiency would be 9.5%.", "The onsets share the error of HSE06's gap. In our tests on 27 semiconductors to which it gave under 1 eV, HSE06 missed the measured gap by 0.2 eV on average.", "The remaining notes are on the crystal's structure and ground state.", "In r²SCAN+rVV10, a gap as narrow as this crystal's is often half the real one, or less."]}, "run_times": {"this_property": ["HSE06 single point with band energies (3 atoms, 240 k-points, bands at 6 k-points): 19 s on 16 vCPUs (AMD EPYC).", "r²SCAN+rVV10 single point with independent-particle optics (3 atoms, 448 k-points, 40 bands, k·p interpolation between the k-points): 23 s on 4 vCPUs (AMD EPYC).", "r²SCAN+rVV10 single point with independent-particle optics (3 atoms, 448 k-points, 1 k-point for the optics, 11 empty bands): 13 s on 4 vCPUs (AMD EPYC).", "Together these used 7.5 vCPU-minutes."]}}